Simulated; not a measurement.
{"formula": "MgNi2O4", "space_group": "I4_1/a", "property": "effective masses", "method": {"name": "r²SCAN+U without spin–orbit coupling or phonons, as the bare bands' conductivity masses, averaged over each edge's carriers at 300 K", "program": "The DFT code and BoltzTraP2 26.3.1", "known_error": "We have no test on magnets, whose masses depend strongly on the functional and the U."}, "notes": ["A carrier's mass is the harmonic mean over directions.", "The distance to the next band is the least at one k-point, among the states within 0.1 eV of the edge.", "A density-of-states mass is that of one band with both spins which would hold as many carriers.", "The moments are held in their order, which a real crystal may have lost at 300 K. Another order, even of nearly the same energy, can halve or double a heavy mass.", "These masses can depend strongly on the U, and with the same U two codes differed by a quarter in one of our tests. Real carriers in such a crystal may hop as small polarons, which are left out.", "Coordinates of k are in the reciprocal axes of the conventional cell.", "The remaining notes are on the crystal's structure and ground state.", "In our tests on oxides, the gap in r²SCAN with a U missed measured ones by 0.5 eV on average, and was about as often too wide as too narrow.", "r²SCAN+U can choose the wrong magnetic order, or give one to a crystal that really has none."], "caution": "Some of these results are doubtful; see the notes after them.", "values": {"electron_mass_mₑ": 1.8, "electron_masses_by_direction_mₑ": {"in the ab plane": 1.5, "along c": 2.5}, "electron_density_of_states_mass_mₑ": 2.6, "effective_density_of_conduction_states_at_300_K_per_cm3": 1.1e+20, "conduction_bottom_at": "near k = (0.71, 0.25, 0)", "distance_to_the_next_conduction_band_of_its_spin_eV": 0.03, "distance_to_the_conduction_bottom_of_the_other_spin_eV": 1.42, "hole_mass_mₑ": 1.8, "hole_masses_by_direction_mₑ": {"in the ab plane": 1.7, "along c": 2.1}, "hole_density_of_states_mass_mₑ": 1.1, "effective_density_of_valence_states_at_300_K_per_cm3": 2.9e+19, "valence_top_at": "Γ", "distance_to_the_next_valence_band_of_its_spin_eV": 0.12, "distance_to_the_valence_top_of_the_other_spin_eV": 1.15}, "structure": {"origin_choice": 2, "cell": {"a": 5.872, "c": 8.059}, "sites": [["Mg", "4a", 0, 0.25, 0.125], ["Ni", "8d", 0, 0, 0.5], ["O", "16f", 0.0266, 0.0213, 0.7339]], "relaxed_in": "r²SCAN+U (U = 2.4 eV on Ni)", "starting_structure": "a calculated one from the Materials Project"}, "ground_state": {"method": "r²SCAN+U", "program": "dft", "energy_above_hull_meV_per_atom": 33, "magnetic_order": "ferromagnetic"}, "notes_on_the_results": {"notes": ["The gap of these bands, 0.38 eV, is well under HSE06's, 1.95, but HSE06 can overstate the gaps of such compounds, so either may be the nearer.", "The real crystal may be a metal, without these band edges.", "The remaining notes are on the crystal's structure and ground state.", "Another structure of this formula, one from our own calculations in space group Imma, lies 30 meV per atom below the crystal."]}, "run_times": {"this_property": ["r²SCAN+U single point with band energies, 6 runs (14 atoms, 7×7×7 k-mesh, spin-polarised): from 16 s (bands at 52 k-points) to 40 s (bands at 1 k-point) on 16 vCPUs, summing to 2.8 min.", "BoltzTraP2, band interpolation and Boltzmann transport (14 atoms, 8 bands, 565 irreducible k-points): 9 s on 4 vCPUs (Intel Xeon).", "Together these used 46 vCPU-minutes."]}}